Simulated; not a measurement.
{"formula": "MoO2", "space_group": "P4_2/mnm", "property": "barrier to an atom's migration", "of": {"atom": "O", "mechanism": "vacancy", "path": "the easiest"}, "method": {"name": "r²SCAN+U (U = 2.7 eV on Mo) in a supercell, on paths from nudged elastic bands in the learned potential PET-OMat", "program": "The DFT code, with UPET 0.3.1 and ASE 3.30 for the paths"}, "notes": ["The barrier is the least energy, above the lowest form of one isolated vacancy, at which the hops that were found join into an endless path. The energy to make the vacancy, its binding to other defects, and zero-point motion are left out.", "The supercell has 72 atoms and repeats every 9.3 Å, with the crystal's lattice held. The vacancy is neutral, since the crystal comes out as a metal. If the real one has a gap, its vacancy may be charged, and have another barrier.", "The potential's own values and the size corrections come from structures that the learned potential PET-OMat relaxed and DFT didn't. The potential was trained on PBE.", "Each energy has its own size correction, for the strain between the defect and its periodic copies, which the potential finds in a cell of 288 atoms.", "The limiting hop is that of DFT's path, and needn't be the one that sets the potential's own barrier.", "Fixed settings of the search for hops, unless a run says otherwise: BFGS relaxes the defect's forms to 0.015 eV/Å or for 150 steps, whichever comes first. A band starts with 5 to 9 images between its ends, and has springs of 1 eV/Å² and the improved tangent. FIRE moves it to 0.3 eV/Å or for 25 steps, and then, with its top image climbing and looser limits for the others, to 0.04 eV/Å or for 80 steps. A band that passes a resting place is split there. A top image that hasn't settled is then moved on its own, by BFGS. A hop is given up if its ends relax to other places, if over 0.12 eV/Å is left on its top image, or if an atom jumps over 2.2 Å between images. In a larger cell BFGS relaxes each form and saddle to 0.01 eV/Å or for 110 steps, with a saddle kept from moving along its band. Any band still running 120 minutes into the search is stopped, and so is any relaxation at 180 minutes.", "Fixed settings of DFT's correction of a hop: it takes up to 10 quasi-Newton steps, which start from the potential's force constants and move no atom over 0.2 Å. They end once the next is predicted to change the energy by under 0.02 eV, or 0.06 after the last that is allowed, and that change is added. A saddle whose first forces reach 0.15 eV/Å (rms) is also tested by a step off it.", "The remaining notes are on the crystal's structure and ground state.", "r²SCAN+U can choose the wrong magnetic order, or give one to a crystal that really has none."], "caution": "Some of these results are doubtful; see the notes after them.", "values": {"barrier_eV": 1.16, "path_crosses_the_crystal": "in the ac plane", "hops_calculated_in_DFT": [{"between": "two O sites", "length_Å": 2.87, "saddle_above_the_lowest_form_eV": 1.16}, {"between": "two O sites", "length_Å": 2.87, "saddle_above_the_lowest_form_eV": 1.18}], "neighbours_of_the_moving_atom": {"at_the_limiting_saddle": "2 Mo at 1.87 to 2.16 Å and 5 O at 2.58 to 2.80 Å", "nearest_other_atom_there": "Mo at 2.86 Å", "nearest_Mo_there_had_they_not_moved": "1.67 to 2.26 Å", "nearest_Mo_when_it_is_on_its_lattice_site": "3 at 2.00 to 2.06 Å"}, "size_correction_in_the_barrier_eV": -0.01, "by_the_learned_potential_alone": {"barrier_eV": 1.49, "energies_along_the_limiting_hop_without_size_correction_eV": [0.0, 0.38, 0.81, 1.21, 1.51, 0.77, 0.0], "limiting_hop_bows_by_Å": 0.3}}, "structure": {"cell": {"a": 4.655, "c": 3.201}, "sites": [["Mo", "2a", 0, 0, 0], ["O", "4f", 0.3033, 0.3033, 0]], "relaxed_in": "r²SCAN+U (U = 2.7 eV on Mo)", "starting_structure": "a calculated one from the Materials Project"}, "ground_state": {"method": "r²SCAN+U", "program": "dft", "energy_above_hull_meV_per_atom": 0, "magnetic_order": "ferromagnetic"}, "notes_on_the_results": {"notes": ["The supercell's net moment is 50.0 μB with the vacancy at rest, and 50.0 at the saddle. Each was started from one pattern of spins, and other states of the spins or orbitals, which weren't searched, could shift the barrier. With a U and so small a gap there are many such states, so the two cells may have ended in unlike ones.", "On the potential's vacancy and saddle, r²SCAN+U found forces of 0.28 eV/Å (rms). Relaxing them in r²SCAN+U moved atoms by up to 0.10 Å. That took 1 step for the vacancy and 4 steps for the saddle.", "Joining hops into one network in all three directions takes 1.18 eV, by a calculation that rests partly on structures which only the potential relaxed.", "To the potential this lattice is squeezed, with a mean pressure of 8.1 GPa, which can shift its own values. PET-OMat learned the oxides and fluorides of Mo with a Hubbard U. PET-OMat takes no spins as input, and learned mostly from parallel ones.", "In the supercell the potential has 1.50 eV for the saddle that limits its own easiest path, and on the same structures, with no atom moved, a second potential, MACE-MPA-0, has 1.27 eV.", "The search follows a limited number of forms and hops, and can miss a lower path. Of 8 candidate hops, 3 were followed to a saddle.", "The remaining notes are on the crystal's structure and ground state.", "The crystal's relaxation moved far from the starting structure.", "The crystal's relaxation began in space group P2_1/c with 12 atoms in the primitive cell, and ended within 0.03 Å of the higher symmetry of space group P4_2/mnm.", "One compound that might be among its lowest competing phases, Mo₄O₁₁ (from the Materials Project, space group Pna2_1, with 60 atoms in its primitive cell), went uncalculated, so the energy above the hull may be too low.", "Learned potentials relaxed some other structures of this formula and put them higher, and DFT didn't calculate them, so one may still be lower.", "The crystal comes out as a metal with its U, which suits insulators: a U favours moments, and an order of charges or orbitals that would open a gap can be missed.", "A U works against bonds between atoms of Mo or W, and favours moments in their place: in our tests with r²SCAN, it removed the pairs of MoO₂'s measured structure, and took the real La₂Mo₂O₇ from 9 to 67 meV per atom above the hull. Here such atoms have moments and lie near enough to bond, so those moments, the structure and any gap may be false, and the crystal may seem more stable than it is."]}, "run_times": {"this_property": ["The learned potential PET-OMat, relaxations and nudged elastic bands for a vacancy's hops (71 atoms, at least 3 paths, minima and saddles relaxed again with 287 atoms): 2.5 min on 16 vCPUs (AMD EPYC).", "The learned potential PET-OMat, finite-difference Hessian to precondition DFT's steps, 3 runs (71 atoms): 33 to 55 s each on 4 vCPUs, summing to 2.0 min.", "r²SCAN+U single point, 2 runs (71 atoms, 90 k-points, spin-polarised): 11 to 18 min each on 16 vCPUs (AMD EPYC).", "r²SCAN+U single point, 10 runs (71 atoms, 90 k-points, spin-polarised): 6.6 to 18 min each on 32 vCPUs, summing to 1.7 h.", "Together these used 62 vCPU-hours."]}}